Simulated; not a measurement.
{"formula": "SrTiN2", "space_group": "P4/nmm", "property": "point defect", "of": {"defect": "Sr vacancy"}, "method": {"name": "r²SCAN supercell at one k-point, searched from several starting structures in PBEsol, corrected for its size, and set against HSE06's band edges", "program": "VASP 6.6.1, with our DFT code for the band edges and the permittivity, and pydefect 0.10.1 for the correction", "known_error": "This sort of defect wasn't checked systematically, but donors' levels deeper than 0.1 eV were 0.4 eV from measured ones on average, and anion vacancies' 0.6 eV; formation energies were 0.5 eV off for Schottky and Frenkel pairs, nearly all in halides, and a like calculation of neutral oxygen vacancies was 0.8 eV off."}, "notes": ["Charges from +2 to −2 were calculated, in a supercell of 64 atoms whose images lie 10.9 Å apart. There, at one mean-value k-point, away from Γ, VASP relaxed 14 defect structures with PBEsol, and then, with r²SCAN, the best at each charge that the defect held. A relaxation stops, often at its first step in the second functional, once it is predicted to gain under 4 meV more in the first or 8 meV in the second, and that gain is counted. One that runs out of steps may have up to 50 meV left. The size correction (after Kumagai and Oba) uses a static permittivity of 19 to 28 by axis.", "At a charge of 0 or above, the vacancy's holes can bond the anions around it in many ways. So further starting structures brought those anions together, or moved one towards the empty site. The most promising new structures, if any, were also relaxed in r²SCAN, and count where it finds them clearly lower. A still lower one isn't ruled out.", "N₂ is taken as no richer than at 1000 K and 1 bar, and all else is at 0 K.", "The remaining notes are on the crystal's structure and ground state.", "The gap in r²SCAN is typically 20 to 30% too narrow, by our tests."], "caution": "Some of these results are doubtful; see the notes after them.", "values": {"host_band_gap_eV": 1.96, "stable_charges": [1, -2], "further_charges_may_be_stable": true, "transition_levels": [{"charges": "+1/-2", "above_valence_band_eV": 0.23, "below_conduction_band_eV": 1.73}], "formation_energy_with_fermi_level_at_valence_band_top_eV": {"+1": 4.93, "-2": 5.63}, "formation_energy_with_fermi_level_in_mid_gap_eV": 3.67, "growth_for_these_energies": {"favours_the_defect": "most", "chemical_potentials_from_elements_at_0_K_eV": {"Sr": -1.52}, "in_equilibrium_with": ["N₂ gas at 1000 K and 1 bar", "solid TiN from the Materials Project"]}, "opposite_growth": {"chemical_potentials_from_elements_at_0_K_eV": {"Sr": 0.0}, "in_equilibrium_with": ["elemental Sr"], "adds_to_formation_energy_eV": 1.52}, "unpaired_electrons": {"+1": 1, "-2": 0}}, "structure": {"origin_choice": 2, "cell": {"a": 3.879, "c": 7.706}, "sites": [["Sr", "2c", 0.25, 0.25, 0.3382], ["Ti", "2c", 0.25, 0.25, 0.9133], ["N", "2a", 0.75, 0.25, 0], ["N", "2c", 0.25, 0.25, 0.6765]], "relaxed_in": "r²SCAN", "starting_structure": "a calculated one from the Materials Project"}, "ground_state": {"method": "r²SCAN", "program": "our DFT code", "energy_above_hull_meV_per_atom": 0, "magnetic_order": "none"}, "notes_on_the_results": {"notes": ["Aligned by the mean electrostatic potential, HSE06's valence-band top lies 0.46 eV below r²SCAN's, and its conduction-band bottom 0.32 eV above r²SCAN's, whose gap is 1.17 eV with the supercell's settings. Unless it is said below, a deep level stays put while those edges move, so its depth changes by that edge's shift.", "The level (+1/−2) takes more than one electron at once (negative U), and there the charge 0 lies 0.40 eV higher by a hydrogen-like estimate and −1 lies 0.18 eV higher by a hydrogen-like estimate.", "At a charge of −2, its 5 nearest N (at first 2.61 to 2.75 Å away) move about 0.15 Å outwards. At a charge of +1, with one unpaired electron and 74% of the atoms' spin on one N and two Ti, one N atom nearby moves 2.9 Å, into the empty site, and then has 1 N at 1.26 Å.", "With the Fermi level at the valence-band top, Ti on Sr's site and a distant vacancy of Ti together cost 1.5 eV less, so there this vacancy may turn into such a pair.", "The level (+1/−2) lies inside r²SCAN's own valence band, and would leave the gap if it moved with that edge to HSE06's. Only the nearest neighbours are listed, so longer bonds may be left out."]}, "run_times": {"this_property": ["Our DFT code, r²SCAN single point (8 atoms, 72 k-points): 4 s on 4 vCPUs (AMD EPYC).", "Our DFT code, HSE06 single point with band energies (8 atoms, 128 k-points, bands at 4 k-points): 36 s on 16 vCPUs (Intel Xeon).", "Our DFT code, r²SCAN single point with band energies (8 atoms, 216 k-points, bands at 4 k-points): 6 s on 4 vCPUs (Intel Xeon 6975P-C).", "Our DFT code, r²SCAN DFPT Γ-point phonons, permittivity and Born charges with their ground state (8 atoms, 192 k-points, further k-points of its own for the field's response): 53 s on 4 vCPUs (Intel Xeon 6975P-C).", "pydefect, finite-size charge corrections, 12 runs: 2 to 3 s each on 4 vCPUs, summing to 28 s.", "Its runs, timed or not, include those on the perfect crystal, and any on an element, but not those behind its hull of competing phases."]}}